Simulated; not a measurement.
{"formula": "La4Rh7Sb6", "space_group": "Im-3m", "property": "plasma frequency and Fermi velocity", "method": {"name": "r²SCAN", "program": "The DFT code and BoltzTraP2 26.3.1", "known_error": "In our tests on 28 metals, its plasma frequencies missed the measured ones by 13% in the median and were mostly too high, most of all in the magnets Fe and FeSn, at 1.7 and 2.6 times the measured."}, "notes": ["BoltzTraP2 interpolated the bands from 35 irreducible k-points. The sums over the Fermi surface are at 300 K, without spin–orbit coupling. The plasma frequency is Drude's, unscreened. All electrons are taken to have one mean free path λ, which isn't calculated. Correlations that make electrons heavier are left out."], "structure": {"cell": {"a": 8.992}, "sites": [["La", "8c", 0.25, 0.25, 0.25], ["Rh", "2a", 0, 0, 0], ["Rh", "12d", 0.25, 0, 0.5], ["Sb", "12e", 0.3243, 0, 0]], "relaxed_in": "r²SCAN", "starting_structure": "a calculated one from the Alexandria database"}, "values": {"plasma_frequency_eV": 2.22, "rms_fermi_velocity_1e5_m_per_s": 2.64, "resistivity_times_mean_free_path_1e-16_ohm_m2": 27.4}, "ground_state": {"method": "r²SCAN", "program": "dft", "energy_above_hull_meV_per_atom": 32, "magnetic_order": "none"}, "notes_on_the_results": {"notes": ["On their own k-mesh, these sums have 0.57 states per eV and atom at the Fermi level."]}, "run_times": {"this_property": ["r²SCAN single point with band energies (17 atoms, 5×5×5 k-mesh, bands at 16 k-points): 27 s on 4 vCPUs (AMD EPYC).", "r²SCAN single point with band energies, 2 runs (17 atoms, 5×5×5 k-mesh): 10 s (bands at 35 k-points) and 42 s (bands at 320 k-points) on 16 vCPUs (AMD EPYC).", "BoltzTraP2, band interpolation and Boltzmann transport, 2 runs (17 atoms): 3 s (6 bands, 16 irreducible k-points) and 4 s (7 bands, 35 irreducible k-points) on 4 vCPUs (Intel Xeon).", "Together these used 16 vCPU-minutes."]}}